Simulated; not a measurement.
{"formula": "Sc3VFe8", "space_group": "R3m", "property": "orbital make-up of the electronic states", "method": {"name": "r²SCAN, with Löwdin's projections of the states", "program": "our DFT code", "known_error": "In our tests on 61 crystals, our DFT code and VASP agreed within 0.05 eV on a centre and 1 point on a share nine times in ten, but another choice of orbitals often changes a share by 10 to 60% of itself, and typically moves a centre by 0.1 eV, or by 0.3 for an early metal's d and 0.7 for a metal's p."}, "notes": ["Our DFT code projects the states on free atoms' orbitals, made orthogonal by Löwdin's method, and our own script averages over energy, so counts and shares are approximate.", "A shell's centre is the mean energy of the middle 80% of its filled states, over all its element's atoms, and its marks are the means around their 10% and 90% points. Its count includes its share of the bonds, so a formally empty shell has one too.", "Energies are from the Fermi level, and states are counted down to −12 eV, or −17 for Sc 3d and V 3d. A shell may have gaps between its marks, so its centre is a mean and needn't be a level. Weight in a distant band can pull a mark far out, and the centre too.", "Densities of states are of both spins, and are converged to about 5%, except beside narrow peaks and in dips. Those at the Fermi level are averaged over about 0.1 eV, so beside a steep edge they take in its tail.", "The rest of the states lies in shells that aren't named, such as most elements' outer s, or in no orbital, as between the atoms. Most metals' empty p shells aren't projected on, so their neighbours' counts and shares take in part of that weight.", "The d shell of Sc is wide enough to take in part of the neighbours' states, so its weight in the filled states and at the Fermi level can be too high.", "The remaining notes are on the crystal's structure and ground state.", "r²SCAN puts the magnetic metals Cr, Fe and Co too low in energy beside many of their compounds, so one that has been made can seem unstable, most of all where that element is among its competing phases.", "r²SCAN can give a metal moments that are too large, or that the real one lacks, and can choose the wrong order."], "values": {"filled_shells": {"Sc 3d": {"electrons_per_atom": 2.0, "centre_eV": -1.88, "lower_mark_eV": -4.1, "upper_mark_eV": -0.6}, "V 3d": {"electrons_per_atom": 3.8, "centre_eV": -2.07, "lower_mark_eV": -3.6, "upper_mark_eV": -1.0}, "Fe 3d": {"electrons_per_atom": 6.8, "centre_eV": -2.49, "lower_mark_eV": -4.2, "upper_mark_eV": -0.9}}, "states_at_the_fermi_level_per_eV_per_atom": 0.48, "mean_states_per_eV_per_atom_in_ranges_from_the_fermi_level": {"−1.5 to 0 eV": 1.17, "−0.3 to 0 eV": 0.28, "0 to 0.3 eV": 0.59, "0 to 1.5 eV": 0.87}, "shares_at_the_fermi_level_percent": {"Fe 3d": 58, "Sc 3d": 14, "V 3d": 9, "the rest": 19}, "states_at_the_fermi_level_per_eV_per_atom_of_its_element": {"Sc 3d": 0.28, "V 3d": 0.5, "Fe 3d": 0.42}}, "structure": {"cell": {"a": 4.942, "c": 24.196}, "sites": [["Sc", "3a", 0, 0, 0], ["Sc", "3a", 0, 0, 0.1256], ["Sc", "3a", 0, 0, 0.5019], ["V", "3a", 0, 0, 0.6264], ["Fe", "3a", 0, 0, 0.3134], ["Fe", "3a", 0, 0, 0.8136], ["Fe", "9b", 0.1664, 0.8336, 0.8977], ["Fe", "9b", 0.1667, 0.8333, 0.3956]], "relaxed_in": "r²SCAN", "starting_structure": "a calculated one from the Alexandria database"}, "ground_state": {"method": "r²SCAN", "program": "our DFT code", "energy_above_hull_meV_per_atom": 4, "magnetic_order": "ferrimagnetic"}, "notes_on_the_results": {"notes": ["Within 1.5 eV of the Fermi level the density of states, per eV and atom and averaged over about 0.1 eV, is highest (2.03) at −0.90 eV. Within 1.5 eV of the Fermi level it is lowest (0.22) at −0.20 eV."]}, "run_times": {"this_property": ["Our DFT code, r²SCAN single point with density of states (12 atoms, 9×9×9 k-mesh, 16×16×16 k-mesh for the density of states, spin-polarised): 3.5 min on 16 vCPUs (AMD EPYC)."]}}